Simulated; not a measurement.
{"formula": "CeTaV2O6", "space_group": "R3", "property": "relaxed structure and formation energy", "method": {"name": "r²SCAN+U (U = 1 eV on Ce and 1 eV on V)", "program": "dft", "known_error": "On oxides and halides of Ce and uranium in our tests, it missed measured formation enthalpies by 0.04 eV per atom on average."}, "notes": ["A learned potential took the relaxation's first steps, and DFT finished it. No distortion of lower symmetry was looked for, except any that an order of spins or orbitals brings, so the crystal may be unstable against one.", "The values with spin–orbit coupling rest on a further run, with no atom moved and the spins started along c. All the others leave it out.", "The hull is built from a list of measured and predicted phases of these elements, in the same method. Most of those were relaxed by a learned potential and then loosely by DFT, which in a few left the potential's cell as it was.", "The energies of the metals with a U, and of O₂, F₂ and Cl₂, each have a shift that is fitted to measured formation enthalpies.", "A label such as V1 counts that element's sites, in the structure's order.", "The formation energy is relative to Ce's fitted energy, bcc Ta, V's fitted energy and O₂'s fitted energy.", "Our list of phases has no other structure of this formula, so none was compared.", "The electrons with a U may settle in several states, and this is the lowest that a search found in this cell. The moment on Ce is the spin alone, without the orbital moment, which opposes the spin and is usually larger.", "The formation energy isn't corrected for spin–orbit coupling.", "In our tests on oxides, the gap in r²SCAN with a U missed measured ones by 0.5 eV on average, and was about as often too wide as too narrow.", "r²SCAN+U can choose the wrong magnetic order, or give one to a crystal that really has none."], "structure": {"cell": {"a": 5.426, "c": 14.6}, "sites": [["Ce", "3a", 0, 0, 0], ["Ta", "3a", 0, 0, 0.4832], ["V", "3a", 0, 0, 0.2825], ["V", "3a", 0, 0, 0.7876], ["O", "9b", 0.0053, 0.3455, 0.2076], ["O", "9b", 0.0457, 0.7485, 0.3855]], "relaxed_in": "r²SCAN+U (U = 1 eV on Ce and 1 eV on V)", "before_relaxation": {"source": "a calculated one from the Alexandria database", "space_group": "R3", "cell": {"a": 5.489, "c": 14.849}, "sites": [["Ce", "3a", 0, 0, 0], ["Ta", "3a", 0, 0, 0.4855], ["V", "3a", 0, 0, 0.2845], ["V", "3a", 0, 0, 0.789], ["O", "9b", 0.0051, 0.3511, 0.2108], ["O", "9b", 0.0327, 0.7396, 0.3891]]}}, "values": {"formation_energy_eV_per_atom": -2.954, "energy_above_hull_meV_per_atom": 61, "band_gap_eV": 1.6, "gap_is_direct": true, "least_direct_gap_eV": 1.6, "density_g_per_cm3": 6.94, "volume_Å3_per_atom": 12.41, "magnetic_order": "ferrimagnetic", "kind_of_order_is_decided_in_this_method": true, "net_moment_μB_per_formula_unit": 1.0, "band_gap_with_spin_orbit_eV": 1.52, "dimensions_of_bonding": 3, "is_polar": true, "nearest_neighbours_Å": {"Ta–O": 1.95, "V–O": 2.08, "Ce–O": 2.29}, "neighbours": {"Ce": "6 O (3 at 2.29 and 3 at 2.57 Å) [CeO₆ octahedron, uneven bonds, angles 75 to 110°; 3 more O at 3.36 Å]", "Ta": "6 O (3 at 1.95 and 3 at 2.07 Å) [TaO₆ octahedron, angles 78 to 103°]", "V1": "6 O (3 at 2.13 and 3 at 2.16 Å) [VO₆ octahedron, angles 76 to 98°]", "V2": "6 O (3 at 2.08 and 3 at 2.20 Å) [VO₆ octahedron, angles 77 to 99°]", "O1": "1 Ta at 1.95 Å, 2 V at 2.16 and 2.20 Å and 1 Ce at 2.57 Å", "O2": "1 Ta at 2.07 Å, 2 V at 2.08 and 2.13 Å and 1 Ce at 2.29 Å"}, "shortest_distances_of_other_pairs_Å": {"Ta–V": 2.93, "Ce–V": 3.1, "Ce–Ta": 3.82, "V–V": 3.92}, "lowest_mixture_of_other_formulas": [{"formula": "CeTaO4", "space_group": "P2_1/c", "share_of_atoms": 0.6, "formation_energy_eV_per_atom": -3.61, "structure_is_from": "the Materials Project"}, {"formula": "VO", "space_group": "Pmmn", "share_of_atoms": 0.4, "formation_energy_eV_per_atom": -2.125, "structure_is_from": "the Materials Project"}], "energy_above_that_mixture_meV_per_atom": 61}, "notes_on_the_results": {"notes": ["Through its 6 O, Ce shares a face with 1 V, edges with 3 V, and corners with 6 Ta and 3 V. Through its 6 O, Ta shares a face with 1 V, edges with 3 V, and corners with 6 Ce and 3 V. Through its 6 O, V1 shares a face with 1 Ta, edges with 3 Ce, and corners with 3 Ta and 6 V (V–O–V 128 to 145°). Through its 6 O, V2 shares a face with 1 Ce, edges with 3 Ta, and corners with 3 Ce and 6 V (V–O–V 128 to 145°).", "Occupations of the f and d shells' natural orbitals, out of 1 for each spin, with U = 1 eV on Ce and 1 eV on V: Ce, majority 0.99, 0.04, 0.03 × 2, 0.02, 0.01 × 2 and minority 0.04, 0.02 × 2, 0.01 × 4; V1, majority 0.95 × 2, 0.93, 0.15 × 2 and minority 0.14 × 2, 0.05, 0.04 × 2; V2, majority 0.97 × 2, 0.92, 0.15 × 2 and minority 0.13 × 2, 0.05 × 2, 0.04.", "The band gap is direct, at a point near k = (0.53, −0.39, 1). Both edges of the gap belong to the majority spin. The valence bands are as high at a point near k = (0.22, 0.39, 1), to within 0.01 eV. Here k is in the reciprocal axes of the conventional cell."]}, "run_times": {"relaxation_and_ground_state": ["The learned potential PET-OMat, first guess at the structure, which DFT may not use (10 atoms): 10 s on 4 vCPUs (AMD EPYC).", "r²SCAN+U single point, 15 runs: from 17 s (10 atoms, 50 k-points, spin-polarised, light settings) to 67 s (10 atoms, 98 k-points, spin-polarised) on 4 vCPUs (Intel Xeon), summing to 8.8 min.", "r²SCAN+U single point, 10 runs (spin-polarised): from 22 s (20 atoms, 54 k-points, light settings) to 35 s (10 atoms, 7×7×7 k-mesh) on 16 vCPUs (Intel Xeon), summing to 4.4 min.", "r²SCAN+U search for the lowest filling of the orbitals, 2 runs (10 atoms, 25 k-points, spin-polarised, light settings): 17 to 64 s each on 4 vCPUs (Intel Xeon).", "r²SCAN+U relaxation, 3 runs (spin-polarised): from 68 s (10 atoms, 98 k-points, 6 steps) to 1.9 min (20 atoms, 36 k-points, 6 steps) on 16 vCPUs (Intel Xeon), summing to 4.5 min.", "r²SCAN+U single point with band energies, 2 runs (10 atoms, 7×7×7 k-mesh, spin-polarised): 32 s (bands at 30 k-points) and 44 s (bands at 91 k-points) on 16 vCPUs (Intel Xeon).", "r²SCAN+U single point with band energies (10 atoms, 4×4×4 k-mesh, bands at 17 k-points, spin-polarised): 37 s on 4 vCPUs (Intel Xeon).", "r²SCAN+U+SOC single point with band energies (10 atoms, 4×4×4 k-mesh, bands at 17 k-points): 36 s on 16 vCPUs (Intel Xeon).", "Together these used 3.6 vCPU-hours."]}}